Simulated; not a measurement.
{"formula": "Pt7SnP2", "space_group": "I4/mmm", "property": "relaxed structure and formation energy", "method": {"name": "r²SCAN", "program": "our DFT code", "known_error": "On compounds other than oxides and halides in our tests, it missed measured formation enthalpies by 0.06 eV per atom and volumes by 1.6% on average. Its competing phases and elements may have used any of our builds. Put on one zero, their energies agreed within 0.13 meV per atom in nine of ten, but about one magnetic run in fifty ended in another state."}, "notes": ["A learned potential took the relaxation's first steps, and DFT finished it. No distortion of lower symmetry was looked for, except any that an order of spins or orbitals brings, so the crystal may be unstable against one.", "The values with spin–orbit coupling rest on a further run, with no atom moved. All the others leave it out. In our tests on six compounds, our DFT code and VASP differed by 0.01 eV per atom on average in the coupling's effect on the formation energy.", "The hull is built from a list of measured and predicted phases of these elements, in the same method. Most of those were relaxed by a learned potential and then loosely by DFT, which in a few left the potential's cell as it was.", "In our tests the cohesive energies of 22 transition metals missed by 0.4 eV per atom on average, and a compound carries its elements' errors in proportion.", "The states at the Fermi level are averaged over about 0.1 eV.", "A label such as Pt1 counts that element's sites, in the structure's order.", "The formation energy is relative to fcc Pt, grey Sn and black P (measured enthalpies usually start from red P or else from white P, which lies higher).", "Our list of phases has no other structure of this formula, so none was compared.", "r²SCAN puts grey tin, the reference for Sn, about 0.1 eV per atom too far below white tin, the metal (against the real difference in Mehl et al., arXiv:2010.07168). So a metal's formation energy can be about 0.1 eV too high for each Sn atom, as our fit to measured intermetallics also finds, with a wide scatter. That changes its energy above the hull only where elemental Sn is a competing phase."], "structure": {"cell": {"a": 3.925, "c": 20.52}, "sites": [["Pt", "2a", 0, 0, 0], ["Pt", "4d", 0, 0.5, 0.25], ["Pt", "8g", 0, 0.5, 0.1054], ["Sn", "2b", 0, 0, 0.5], ["P", "4e", 0, 0, 0.174]], "relaxed_in": "r²SCAN", "before_relaxation": {"source": "a guess, made by putting other elements into a known structure and scaling its cell", "space_group": "I4/mmm", "cell": {"a": 4, "c": 19.726}, "sites": [["Pt", "2a", 0, 0, 0], ["Pt", "4d", 0, 0.5, 0.25], ["Pt", "8g", 0, 0.5, 0.1066], ["Sn", "2b", 0, 0, 0.5], ["P", "4e", 0, 0, 0.1741]]}}, "values": {"formation_energy_eV_per_atom": -0.384, "energy_above_hull_meV_per_atom": 67, "cohesive_energy_eV_per_atom": 5.36, "band_gap_eV": 0.0, "states_at_fermi_level_per_eV_per_atom": 0.22, "unenhanced_sommerfeld_coefficient_mJ_per_K2_per_mol_of_atoms": 0.53, "density_g_per_cm3": 16.25, "volume_Å3_per_atom": 15.8, "magnetic_order": "none", "formation_energy_with_spin_orbit_eV_per_atom": -0.34, "band_gap_with_spin_orbit_eV": 0.0, "states_at_fermi_level_with_spin_orbit_per_eV_per_atom": 0.3, "dimensions_of_bonding": 3, "is_polar": false, "nearest_neighbours_Å": {"Pt–P": 2.42, "Pt–Sn": 2.78}, "neighbours": {"Pt1": "4 Sn at 2.78 Å and 8 Pt at 2.92 Å [cuboctahedron]", "Pt2": "4 P at 2.51 Å and 6 Pt (4 at 2.78 and 2 at 2.97 Å) [PtP₄ tetrahedron, angles 103 to 113°]", "Pt3": "2 P at 2.42 Å (109° apart), 7 Pt (4 at 2.78, 2 at 2.92 and 1 at 2.97 Å) and 2 Sn at 2.92 Å", "Sn": "12 Pt (4 at 2.78 and 8 at 2.92 Å) [cuboctahedron]", "P": "8 Pt (4 at 2.42 and 4 at 2.51 Å) [PPt₈ cube]"}, "shortest_distances_of_other_pairs_Å": {"Sn–Sn": 3.92}, "lowest_mixture_of_other_formulas": [{"formula": "Pt5P2", "space_group": "C2/c", "share_of_atoms": 0.7, "formation_energy_eV_per_atom": -0.445, "structure_is_from": "the Materials Project"}, {"formula": "Pt3Sn", "space_group": "Pm-3m", "share_of_atoms": 0.2, "formation_energy_eV_per_atom": -0.393, "structure_is_from": "the Materials Project"}, {"formula": "PtSn", "space_group": "P6_3/mmc", "share_of_atoms": 0.1, "formation_energy_eV_per_atom": -0.607, "structure_is_from": "the Materials Project"}], "energy_above_that_mixture_meV_per_atom": 67}, "notes_on_the_results": {"notes": ["Through its 4 P, Pt2 shares edges with 6 Pt, and corners with 16 Pt (Pt–P–Pt 103 to 177°). Through its 2 P, Pt3 shares an edge with 1 Pt, and corners with 12 Pt (Pt–P–Pt 70 to 177°). That count leaves out Sn.", "No lower state came from starting with parallel spins.", "Its electrons could fill whole bands, but these overlap the next by at least 1.02 eV."]}, "run_times": {"relaxation_and_ground_state": ["The learned potential PET-MAD, first guess at the structure, which DFT may not use (10 atoms): 12 s on 4 vCPUs (AMD EPYC).", "Our DFT code, r²SCAN single point, 5 runs (10 atoms): from 7 s (243 k-points, light settings) to 17 s (675 k-points) on 4 vCPUs (AMD EPYC), summing to 62 s.", "Our DFT code, r²SCAN relaxation (10 atoms, 256 k-points, 7 steps): 11 s on 16 vCPUs (AMD EPYC).", "Our DFT code, r²SCAN single point with band energies (10 atoms, 288 k-points, bands at 157 k-points): 9 s on 16 vCPUs (AMD EPYC).", "Our DFT code, r²SCAN single point with density of states (10 atoms, 144 k-points, 1,152-point k-mesh for the density of states): 18 s on 4 vCPUs (AMD EPYC).", "Our DFT code, r²SCAN+SOC single point with density of states (10 atoms, 144 k-points, 1,152-point k-mesh for the density of states): 22 s on 16 vCPUs (AMD EPYC).", "Together these used 17 vCPU-minutes."]}}